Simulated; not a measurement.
{"formula": "SrCa8As6", "space_group": "R-3", "property": "large polarons", "method": {"name": "r²SCAN+rVV10, by Fröhlich's model and Feynman's solution of it, from the band masses, the Born charges and the vibrations at Γ, with the response to a field in r²SCAN", "program": "dft", "known_error": "In our tests on six simple semiconductors and halides, the electrons' coupling lay within 20% of the value that follows from measurements in five (listed by Devreese, arXiv:cond-mat/0004497) and was half of it in CuCl (whose measured phonon we took from memory), and holes, edges of d or f bands and compounds of Pb, Bi or Po weren't tested."}, "notes": ["Spin–orbit coupling is left out. Where an edge is made of the levels of As, other than s levels, it can change that carrier's mass severalfold, and the other values change with the mass.", "Masses are in electron masses, at the polar phonons' energy from each band edge, and α is the Fröhlich coupling. The model leaves out short-range forces, which can trap a carrier whatever its α.", "Here k is in the reciprocal vectors of the cell that is given.", "The remaining notes are on the crystal's structure and ground state.", "The gap in r²SCAN+rVV10 is typically 20 to 30% too narrow, by our tests."], "structure": {"cell": {"a": 8.282, "c": 21.805}, "sites": [["Sr", "3a", 0, 0, 0], ["Ca", "6c", 0, 0, 0.333], ["Ca", "18f", 0.0006, 0.335, 0.7816], ["As", "18f", 0.0008, 0.3375, 0.9224]], "relaxed_in": "r²SCAN+rVV10", "starting_structure": "a calculated one from the Alexandria database"}, "values": {"electron_frohlich_coupling": null, "electron_polaron_binding_meV": null, "electron_polaron_mass_m_e": null, "hole_frohlich_coupling": 1.57, "hole_polaron_binding_meV": 43, "hole_polaron_mass_m_e": 0.94, "mean_longitudinal_polar_phonon_meV": 27}, "ground_state": {"method": "r²SCAN+rVV10", "program": "dft", "energy_above_hull_meV_per_atom": 20, "magnetic_order": "none"}, "notes_on_the_results": {"notes": ["ε∞ is 6.76 and ε₀ is 14.0, and 1/ε∞ − 1/ε₀, as a mean over directions, is 0.0760. The longitudinal polar modes that screen most lie between 19 and 33 meV.", "Electrons, at a point near k = (0, 0, 1): the conductivity mass is 0.86, and α uses ⟨√m⟩² = 0.86. Summed over the polar modes, α is 1.60, and with a mean phonon of 27 meV the length √(ħ/2mω) is 12.8 Å. The polaron is bound by 43.7 meV, and its mass is 1.2. None of these numbers for the electrons counts as a value, since in r²SCAN+rVV10 another valley at the zone-boundary point k = (0, 0.5, 1), or a flat stretch of the band, lies within 0.05 eV of their edge, and the model leaves that out.", "Holes, at Γ: the conductivity mass is 0.57, and α uses ⟨√m⟩² = 0.86. Summed over the polar modes, α is 1.57, and with a mean phonon of 27 meV the length √(ħ/2mω) is 12.8 Å. The polaron is bound by 43.3 meV, and its mass is 0.94. With the band's anisotropy, the coupling is taken to add to the polaron's mass as α = 2.53 would in a round band. By direction and band, the masses run from about 0.20 to 2.5 or more, so one mass stands for them only roughly."]}, "run_times": {"this_property": ["r²SCAN+rVV10 finite-difference Γ-point phonons with their ground state (15 atoms, 50 k-points): 97 s on 16 vCPUs (AMD EPYC).", "r²SCAN DFPT permittivity and Born charges with their ground state (15 atoms, 50 k-points, further k-points of its own for the field's response): 25 s on 16 vCPUs (AMD EPYC).", "r²SCAN+rVV10 single point with band energies, 4 runs (15 atoms, 3×3×3 k-mesh): from 7 s (bands at 22 k-points) to 22 s (bands at 77 k-points) on 16 vCPUs (AMD EPYC), summing to 60 s.", "r²SCAN+rVV10 single point with band energies, 2 runs (15 atoms, 3×3×3 k-mesh): 9 s (bands at 1 k-point) and 12 s (bands at 7 k-points) on 4 vCPUs (AMD EPYC).", "Together these used 50 vCPU-minutes."]}}